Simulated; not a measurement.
{"formula": "Ti2ZnO", "space_group": "Cmcm", "property": "magnetic ground state among collinear orders", "method": {"name": "r²SCAN", "program": "dft", "known_error": "On metals with no moment on V to Ni or in an f shell in our tests, it told rightly whether a magnet has a net moment or is an antiferromagnet in 4 of 7, gave moments to 7 of 18 that have no magnetic order, and made weak magnets' moments several times too large. Its competing phases and elements may have used one too. Put on one zero, their energies agreed within 0.13 meV per atom in nine of ten, but about one magnetic run in fifty ended in another state."}, "notes": ["The moments are spins alone, and a site's is that within a sphere whose radius is about 0.4 of its atom's shortest bond.", "A label such as Ti1 counts that element's sites, in the structure's order."], "caution": "Some of these results are doubtful; see the notes after them.", "values": {"magnetic_order": "antiferromagnetic", "kind_of_order_is_decided_in_this_method": false, "net_moment_μB_per_formula_unit": 0.0, "site_moments_μB": {"Ti1": [0.38, -0.38], "Ti2": [0.1, -0.1]}, "list_of_orders": [{"order": "the ground state's order (spins opposed in none of the Ti1–Ti1 pairs at 4.10 Å, all at 4.22 Å, all at 5.12 Å and none at 5.34 Å)", "energy_meV_per_magnetic_atom": -1.1}, {"order": "parallel spins", "energy_meV_per_magnetic_atom": 0}, {"order": "spins opposed in none of the Ti1–Ti1 pairs at 4.10 Å, none at 4.22 Å, none at 5.12 Å and all at 5.34 Å", "energy_meV_per_magnetic_atom": 5.7}, {"order": "spins opposed in none of the Ti1–Ti1 pairs at 4.10 Å, all at 4.22 Å, all at 5.12 Å and all at 5.34 Å", "energy_meV_per_magnetic_atom": 8.2}]}, "structure": {"cell": {"a": 2.912, "b": 16.799, "c": 4.092}, "sites": [["Ti", "4c", 0, 0.1093, 0.25], ["Ti", "4c", 0, 0.2999, 0.25], ["Zn", "4c", 0, 0.46, 0.25], ["O", "4c", 0, 0.7036, 0.25]], "relaxed_in": "r²SCAN", "starting_structure": "a calculated one, made by putting other elements into a structure from the Materials Project or the Crystallography Open Database and relaxing it with the learned potential PET-OMat"}, "ground_state": {"method": "r²SCAN", "program": "dft", "energy_above_hull_meV_per_atom": 97}, "notes_on_the_results": {"notes": ["By their coarse meshes of k-points, the list's energies can be several meV off.", "The magnetic order is undecided, since the lowest states are too close to rank with confidence. One of them has a net moment of 0.5 μB per formula unit, and the values are for another. Spins are parallel out to 4.09 Å, and opposed in all of the Ti1–Ti1 pairs at 4.20 Å and in none at 5.02 Å. The spins form (010) layers 3.7 to 4.7 Å apart, two up and two down. DFT often gives a metal weak moments that the real one lacks, so this one's may not be real.", "This is the lowest state found from ten collinear starts. The list's distances and energies, per magnetic atom, are from rougher runs with fewer k-points, on the structure relaxed from parallel spins. With the two compared states relaxed and with the full k-points, this state lies 3.1 meV per magnetic atom below parallel spins. The list leaves out further states, from +14.9 up. The atoms that count as magnetic here are half of the Ti."]}}